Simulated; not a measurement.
{"formula": "AgAl5Se8", "space_group": "P-42m", "property": "effective masses", "method": {"name": "r²SCAN+rVV10 without spin–orbit coupling or phonons, as the bare bands' conductivity masses, averaged over each edge's carriers at 300 K", "program": "The DFT code and BoltzTraP2 26.3.1", "known_error": "In our tests against HSE06 with spin–orbit coupling, r²SCAN's mean masses were 8% off for the electrons of 12 semiconductors and 13% off for the holes of nine, which were mostly too light."}, "notes": ["A carrier's mass is the harmonic mean over directions.", "The distance to the next band is the least at one k-point, among the states within 0.1 eV of the edge.", "Spin–orbit coupling splits a degenerate valence top, and can make the holes' density-of-states mass lighter.", "Values are capped at 50 mₑ. A heavier mass is only rough, and the interpolation's noise can make it far too light.", "The remaining notes are on the crystal's structure and ground state.", "r²SCAN+rVV10 puts Cu's and Ag's filled d levels too high, so such a compound's gap is typically 0.6 to 1.1 eV too narrow, and can close."], "structure": {"cell": {"a": 5.447, "c": 11.552}, "sites": [["Ag", "1a", 0, 0, 0], ["Al", "1b", 0.5, 0.5, 0.5], ["Al", "4m", 0, 0.5, 0.2562], ["Se", "4n", 0.2362, 0.2362, 0.3885], ["Se", "4n", 0.2689, 0.2689, 0.8611]], "relaxed_in": "r²SCAN+rVV10", "starting_structure": "a calculated one, made by putting other elements into a structure from the Materials Project or the Crystallography Open Database and relaxing it with the learned potential PET-OMat"}, "values": {"electron_mass_mₑ": 0.3, "electron_masses_by_direction_mₑ": {"in the ab plane": 0.27, "along c": 0.42}, "electron_density_of_states_mass_mₑ": 0.28, "effective_density_of_conduction_states_at_300_K_per_cm3": 3.7e+18, "conduction_bottom_at": "Γ", "distance_to_the_next_conduction_band_eV": 0.05, "hole_mass_mₑ": 0.98, "hole_masses_by_direction_mₑ": {"in the ab plane": 0.66, "along c": "over 50"}, "hole_density_of_states_mass_mₑ": 3.7, "effective_density_of_valence_states_at_300_K_per_cm3": 1.8e+20, "valence_top_at": "A", "distance_to_the_next_valence_band_eV": 0.0}, "ground_state": {"method": "r²SCAN+rVV10", "program": "dft", "energy_above_hull_meV_per_atom": 14, "magnetic_order": "none"}, "notes_on_the_results": {"notes": ["Holes, whose edge lies at A: 0.66 mₑ in the ab plane and 95 along c, with a harmonic mean of 0.98. Their density-of-states mass, with all bands and valleys, is 3.67 mₑ. Two bands meet at the edge."]}, "run_times": {"this_property": ["r²SCAN+rVV10 single point with band energies, 2 runs (14 atoms, 32 k-points): 11 s (bands at 1 k-point) and 24 s (bands at 26 k-points) on 4 vCPUs (AMD EPYC).", "r²SCAN+rVV10 single point with band energies, 5 runs (14 atoms, 32 k-points): from 28 s (bands at 240 k-points) to 41 s (bands at 320 k-points) on 16 vCPUs (AMD EPYC), summing to 2.8 min.", "BoltzTraP2, band interpolation and Boltzmann transport (14 atoms, 6 bands, 610 irreducible k-points): 10 s on 4 vCPUs (AMD EPYC).", "Together these used 47 vCPU-minutes."]}}